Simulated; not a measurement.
{"formula": "La2YRhO6", "space_group": "P2_1/c", "property": "point defect", "of": {"defect": "Y vacancy"}, "method": {"name": "HSE06 supercell at one k-point, with the atoms held where r²SCAN left them after a search in PBEsol, and corrected for its size", "program": "VASP 6.6.1, with our DFT code for the band gap and the permittivities, and pydefect 0.10.1 for the correction", "known_error": "This sort of defect wasn't checked systematically, but donors' levels deeper than 0.1 eV were 0.3 eV from measured ones on average, and anion vacancies' 0.5 eV; it binds localised holes less deeply than our study in r²SCAN, by up to 2 eV in the widest gaps."}, "notes": ["Charges from +1 to −3 were calculated, in a supercell of 80 atoms whose images lie 11.4 Å apart. There, at one mean-value k-point, away from Γ, VASP relaxed 28 defect structures with PBEsol, and then, with r²SCAN, the best at each charge that the defect held. A relaxation stops, often at its first step in the second functional, once it is predicted to gain under 4 meV more in the first or 8 meV in the second, and that gain is counted. One that runs out of steps may have up to 50 meV left. The size correction (after Kumagai and Oba) uses a static permittivity of 21 to 23 by axis.", "At a charge of −1 or above, the vacancy's holes can bond the anions around it in many ways. So further starting structures brought those anions together, or moved one towards the empty site. The most promising new structures, if any, were also relaxed in r²SCAN, and count where it finds them clearly lower. A still lower one isn't ruled out.", "In such a compound of Rh, HSE06's gap may be too wide as well as too narrow, and the levels' depths err with it.", "The remaining notes are on the crystal's structure and ground state.", "In our tests on compounds of Rh, Ir, Pd, Pt or Au with oxygen or a halogen, the gap in r²SCAN was typically 30 to 50% narrower than HSE06's, which may itself be too wide."], "caution": "Some of these results are doubtful; see the notes after them.", "structure": {"cell": {"a": 5.712, "b": 5.904, "c": 9.88, "beta": 124.25}, "sites": [["La", "4e", 0.2673, 0.0536, 0.7509], ["Y", "2a", 0, 0, 0], ["Rh", "2d", 0.5, 0, 0.5], ["O", "4e", 0.1536, 0.0382, 0.2612], ["O", "4e", 0.2649, 0.6949, 0.0554], ["O", "4e", 0.3678, 0.2098, 0.0563]], "relaxed_in": "r²SCAN", "starting_structure": "a calculated one from the Alexandria database"}, "values": {"host_band_gap_eV": 3.63, "stable_charges": null, "transition_levels": [{"charges": "0/-1", "above_valence_band_eV": null, "below_conduction_band_eV": null}, {"charges": "-1/-2", "above_valence_band_eV": null, "below_conduction_band_eV": null}, {"charges": "-2/-3", "above_valence_band_eV": 0.8, "below_conduction_band_eV": 2.83}]}, "ground_state": {"method": "r²SCAN", "program": "our DFT code", "energy_above_hull_meV_per_atom": 32, "magnetic_order": "none"}, "notes_on_the_results": {"notes": ["VASP then ran HSE06 on two of the defect's structures and on the perfect cell, with the atoms held. Those are the states that were stable in r²SCAN or might become so, and the hybrid hasn't tested any other charge. The valence-band top is the perfect cell's highest level, moved by r²SCAN's step from its k-point to the true top, and the gap of 3.6 eV is HSE06's by our DFT code.", "As the Fermi level rises through the gap, the defect's charge seems to go from 0 to −1, then −2, then −3. (0/−1) isn't settled: at a charge of 0, a further hole may well be held like the one before it, but this method can't show by how much. (−1/−2) isn't settled: at a charge of −1, a further hole may well be held like the one before it, but this method can't show by how much. (−2/−3) lies 0.80 eV above the valence-band top and 2.83 eV below the conduction-band bottom. It isn't known whether the defect can turn positive.", "Counting from the valence-band top, the study from r²SCAN's energies, in the same gap, has (0/−1) not settled; (−1/−2) not settled; (−2/−3) at 1.00 eV. That study's energy at a charge of −2 isn't plain r²SCAN's, whose self-interaction tends to spread a carrier. The trapped hole's energy is taken from its orbital, as calculated in the same structure without that carrier. Not all of that study's levels are settled.", "At a charge of −3, its 6 nearest O (at first 2.22 Å away) move about 0.05 Å outwards. At a charge of −2, with one unpaired electron and 71% of the atoms' spin on one Rh, its 6 nearest O (at first 2.22 Å away) move about 0.1 Å outwards.", "With self-interaction taken out, the study in r²SCAN traps a hole 1.00 eV from the valence-band top, at a charge of −2. Methods can differ by half an eV or more on such a carrier, even on one structure.", "The study in r²SCAN has these doubts, which the hybrid hasn't tested. With the Fermi level at the conduction-band bottom, Rh on Y's site and a distant vacancy of Rh together cost 1.6 eV less, so there this vacancy may turn into such a pair."]}, "run_times": {"this_property": ["Our DFT code, r²SCAN single point (20 atoms, 36 k-points): 19 s on 4 vCPUs (Intel Xeon).", "Our DFT code, HSE06 single point with band energies (20 atoms, 36 k-points, bands at 6 k-points): 3.5 min on 16 vCPUs (Intel Xeon).", "Our DFT code, r²SCAN single point with band energies (20 atoms, 80 k-points, bands at 4 k-points): 24 s on 4 vCPUs (Intel Xeon).", "Our DFT code, r²SCAN DFPT Γ-point phonons, permittivity and Born charges with their ground state (20 atoms, 60 k-points, further k-points of its own for the field's response): 96 s on 16 vCPUs (Intel Xeon).", "pydefect, finite-size charge corrections, 36 runs: 2 to 4 s each on 4 vCPUs, summing to 84 s.", "Its runs, timed or not, include those on the perfect crystal, and the semilocal search for the defect's structures."]}}